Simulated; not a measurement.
{"material": "amorphous Ca₀.₆Hf₀.₄O₁.₄ on monolayer MoTe₂", "family": "amorphous insulators on monolayer channels", "design": {"channel": "MoTe2", "host": "Ca", "guest": "Hf", "share": 0.4, "nitrogen": 0}, "what": "one periodic stack of amorphous Ca₀.₆Hf₀.₄O₁.₄ and monolayer MoTe₂, with two interfaces", "formula": "Ca36Hf24Mo12H8O88Te24", "method": "A stack is periodic, with one perfect trigonal prismatic sheet of 12 formula units between the two faces of a film of the insulator. The film was melted and quenched alone by the learned potential PET-MAD, with every mass set to 25 u, and four hydrogens on each face, which extra anions balance (two H₂O in an oxide). Restraints kept it within 21 Å, the anions apart, and each hydrogen on an anion near its face. That potential, with D3's dispersion, laid the sheet on the film and set the stack's height. Then r²SCAN+rVV10 relaxed its atoms for up to about eight steps at Γ, and r²SCAN at one other k-point lined up the sheet and the film's middle by the potentials at their atoms. The insulator's edges are medians over 6 cells of the glass alone, which PET-MAD quenched and r²SCAN relaxed. They are from PBE0 with 1/ε∞ of exact exchange, in one snapshot of PET-MAD's zero-point and 300 K vibrations. The sheet is cut from the 2H crystal, as r²SCAN+rVV10 relaxes that. Its edges are the free sheet's in HSE06, each moved as spin–orbit coupling moves r²SCAN's. The code is our DFT code, but for the crystal, the spin–orbit shifts and the glass's ε∞, which are VASP's.", "check_against_measurements": {"summary": "This method failed its check, against 20 barriers for holes by photoemission on MoS₂ and WS₂ of one or more layers. A change of insulator was 1.31 eV off (root mean square), where 0.5 was allowed and predicting no change gives 1.28. The values were 1.0 eV off, and the worst, one each of TiO₂ and ZnO, 2.5 eV. Three changes of channel on silica were 0.95 eV off, against 0.57. Six conduction edges by internal photoemission were from 0.4 eV too low to 1.4 eV too high. These figures are from before hydrogen was tethered to the anions in the melt. The channel's gap, which the barrier for electrons subtracts, is unchecked, as are the density, the permittivity and the bonds.", "properties": {}}, "caveats": ["The barriers rest on the dipoles of the film's faces, which the potential and the assumed amount of hydrogen set, and the standard errors leave that out. The potential feels no long-range field, and nothing keeps a film unpolarised. So a stack's barriers are for the film's middle, between faces whose own can differ by 2 eV. An insulator that is grown on a sheet may meet it quite differently, and its screening of the sheet's gap isn't included.", "A stack has a gap if r²SCAN gives it over 0.3 eV at its one k-point. The others are averaged in, and the mean is unsound if they are the majority.", "By our own rule, a cell is partly crystallised if its cations' strongest Bragg peak is over half a perfect crystal's. Glassy ones have 0.15 to 0.4 of it, and some lie between.", "The hybrid's gaps of these glasses can miss those of real films by about 2 eV either way. Silica's is 9.9 eV against a measured 8.9 (Afanas'ev and Stesmans, 2000).", "The quick quench leaves defects in some films, such as molecules of water, or silicon with under four anions."], "this_stack": {"electron_barrier_ev": 2.728, "hole_barrier_ev": 1.857, "r2scan_gap_at_one_k_point_ev": 1.47}, "mean_of_all_stacks": {"electron_barrier_ev": 2.956, "hole_barrier_ev": 1.628, "percent_with_a_gap": 100.0}, "partly_crystallised": false, "strongest_bragg_peak_of_the_cations": 0.213, "closest_pair_across_without_hydrogen": {"atoms": "Te–O", "angstrom": 3.08}, "hydrogens_on_no_anion": 0, "oxygens_with_two_or_more_hydrogens": 0, "quench_ps": 14.7, "structure_from_learned_potential": {"lattice_angstrom": [[12.271, 0.0, 0.0], [-6.135, 10.627, 0.0], [0.0, 0.0, 25.448]], "sites_fractional": [["Mo", 0.1619, 0.6634, 0.0698], ["Te", 0.8313, 0.3303, 0.9987], ["Te", 0.8313, 0.3311, 0.1392], ["Mo", 0.3358, 0.9976, 0.0692], ["Te", 0.997, 0.6625, 0.9976], ["Te", 0.9953, 0.663, 0.1402], ["Mo", 0.1659, 0.1667, 0.0688], ["Te", 0.8308, 0.8306, 0.9981], ["Te", 0.8325, 0.832, 0.1383], ["Mo", 0.3286, 0.4945, 0.0697], ["Te", 0.9975, 0.1636, 0.9983], ["Te", 0.9984, 0.1636, 0.1396], ["Mo", 0.4975, 0.832, 0.0711], ["Te", 0.1643, 0.4977, 0.9982], ["Te", 0.1638, 0.4979, 0.1395], ["Mo", 0.4967, 0.3306, 0.0687], ["Te", 0.1681, 0.9987, 0.9999], ["Te", 0.1664, 0.9966, 0.1364], ["Mo", 0.6667, 0.6632, 0.0693], ["Te", 0.3305, 0.3314, 0.9975], ["Te", 0.3311, 0.33, 0.1401], ["Mo", 0.8307, 0.9979, 0.0689], ["Te", 0.4977, 0.6636, 0.0025], ["Te", 0.498, 0.662, 0.1402], ["Mo", 0.6643, 0.1637, 0.0691], ["Te", 0.3301, 0.8277, 0.9998], ["Te", 0.3291, 0.8297, 0.141], ["Mo", 0.8305, 0.4979, 0.0688], ["Te", 0.4988, 0.1641, 0.9978], ["Te", 0.4991, 0.1652, 0.1397], ["Mo", 0.9967, 0.8279, 0.0683], ["Te", 0.6633, 0.4963, 0.9976], ["Te", 0.6641, 0.4964, 0.1398], ["Mo", 0.9986, 0.3307, 0.0692], ["Te", 0.6624, 0.9955, 0.9988], ["Te", 0.6657, 0.9989, 0.1405], ["O", 0.4339, 0.5052, 0.8882], ["Hf", 0.5182, 0.5191, 0.5362], ["Hf", 0.2361, 0.1345, 0.5083], ["Hf", 0.2328, 0.7443, 0.3284], ["Hf", 0.8876, 0.2511, 0.3673], ["O", 0.0957, 0.7203, 0.2733], ["O", 0.8083, 0.2908, 0.3069], ["O", 0.0766, 0.3836, 0.362], ["Ca", 0.5602, 0.4366, 0.7156], ["O", 0.8978, 0.0481, 0.7983], ["O", 0.8471, 0.0341, 0.5468], ["O", 0.0893, 0.6844, 0.8768], ["Ca", 0.0179, 0.6103, 0.6078], ["O", 0.5359, 0.8469, 0.264], ["O", 0.3982, 0.6846, 0.7011], ["Hf", 0.9344, 0.0326, 0.4819], ["Ca", 0.3454, 0.0724, 0.3866], ["Ca", 0.9362, 0.7755, 0.5329], ["Ca", 0.4065, 0.8049, 0.7895], ["O", 0.0898, 0.4655, 0.7499], ["O", 0.2812, 0.3934, 0.6629], ["Hf", 0.9997, 0.0851, 0.6007], ["O", 0.9001, 0.8654, 0.4564], ["O", 0.7549, 0.9582, 0.4453], ["O", 0.5455, 0.9963, 0.7526], ["O", 0.1205, 0.0097, 0.2584], ["Ca", 0.0261, 0.8085, 0.4168], ["O", 0.7175, 0.908, 0.7253], ["O", 0.786, 0.3644, 0.5068], ["O", 0.7206, 0.654, 0.85], ["O", 0.1087, 0.1946, 0.4977], ["O", 0.0197, 0.1488, 0.6772], ["O", 0.5402, 0.5044, 0.6221], ["Ca", 0.9217, 0.7077, 0.8486], ["O", 0.8787, 0.8964, 0.6297], ["O", 0.1506, 0.3441, 0.2558], ["Ca", 0.6671, 0.726, 0.7768], ["Hf", 0.416, 0.574, 0.646], ["O", 0.3834, 0.9989, 0.6585], ["Ca", 0.9984, 0.2661, 0.7917], ["Hf", 0.031, 0.8362, 0.2982], ["O", 0.6838, 0.5669, 0.4066], ["O", 0.3505, 0.0698, 0.5476], ["O", 0.1332, 0.267, 0.863], ["Ca", 0.8671, 0.6013, 0.7134], ["Ca", 0.7357, 0.4312, 0.584], ["O", 0.3035, 0.6366, 0.2917], ["Ca", 0.7755, 0.3674, 0.8025], ["O", 0.6998, 0.7737, 0.3617], ["Ca", 0.4146, 0.2683, 0.6106], ["O", 0.5777, 0.2354, 0.5915], ["Ca", 0.8163, 0.217, 0.5578], ["O", 0.1682, 0.5562, 0.6219], ["Ca", 0.4527, 0.7, 0.8851], ["Ca", 0.4208, 0.0939, 0.7417], ["O", 0.2015, 0.7558, 0.7746], ["O", 0.3871, 0.775, 0.3772], ["O", 0.311, 0.2129, 0.439], ["O", 0.7002, 0.4522, 0.3142], ["O", 0.5192, 0.8011, 0.4702], ["O", 0.7934, 0.2, 0.766], ["Hf", 0.2364, 0.4559, 0.3202], ["O", 0.5515, 0.6034, 0.3008], ["O", 0.6836, 0.7004, 0.5433], ["O", 0.6391, 0.0697, 0.5074], ["O", 0.4368, 0.0037, 0.4464], ["Ca", 0.0982, 0.0808, 0.8258], ["O", 0.7162, 0.6565, 0.7011], ["O", 0.1938, 0.9658, 0.4645], ["Ca", 0.9194, 0.957, 0.7188], ["O", 0.8766, 0.385, 0.6268], ["O", 0.6268, 0.9253, 0.3578], ["Hf", 0.5919, 0.981, 0.4357], ["O", 0.7104, 0.3915, 0.7192], ["O", 0.8614, 0.104, 0.3177], ["O", 0.1944, 0.1508, 0.6079], ["O", 0.9325, 0.5708, 0.7908], ["O", 0.9273, 0.6303, 0.4709], ["O", 0.6324, 0.4568, 0.5109], ["Hf", 0.5111, 0.7356, 0.329], ["O", 0.5198, 0.1369, 0.325], ["O", 0.9587, 0.1419, 0.4118], ["O", 0.107, 0.6205, 0.3701], ["Ca", 0.2944, 0.4368, 0.8149], ["O", 0.1421, 0.0099, 0.701], ["O", 0.4094, 0.8762, 0.875], ["O", 0.0123, 0.2535, 0.5861], ["Hf", 0.1247, 0.862, 0.7446], ["O", 0.3837, 0.5693, 0.5696], ["O", 0.911, 0.695, 0.3474], ["O", 0.2076, 0.4887, 0.4731], ["Ca", 0.5659, 0.2095, 0.4935], ["Ca", 0.2806, 0.6761, 0.5582], ["O", 0.415, 0.8823, 0.5577], ["O", 0.1824, 0.247, 0.7661], ["Hf", 0.0977, 0.5818, 0.8183], ["O", 0.2514, 0.7242, 0.4725], ["Hf", 0.2116, 0.2093, 0.6953], ["O", 0.3794, 0.562, 0.3756], ["Hf", 0.7322, 0.7178, 0.6269], ["Ca", 0.0518, 0.5376, 0.4479], ["O", 0.0844, 0.7472, 0.6786], ["O", 0.6046, 0.3544, 0.8402], ["Hf", 0.716, 0.009, 0.7837], ["O", 0.8418, 0.7367, 0.2635], ["Ca", 0.4629, 0.4147, 0.4043], ["Hf", 0.8221, 0.9619, 0.3694], ["O", 0.505, 0.5132, 0.7837], ["O", 0.26, 0.3146, 0.3435], ["Ca", 0.0499, 0.3648, 0.661], ["Ca", 0.6478, 0.0577, 0.293], ["O", 0.6, 0.8444, 0.8245], ["O", 0.9741, 0.9497, 0.343], ["O", 0.0458, 0.9899, 0.5403], ["O", 0.7104, 0.1569, 0.3973], ["O", 0.1875, 0.8864, 0.3488], ["O", 0.392, 0.2424, 0.6987], ["O", 0.3664, 0.3302, 0.5359], ["O", 0.4723, 0.5624, 0.4673], ["O", 0.9714, 0.3992, 0.8512], ["O", 0.2807, 0.6115, 0.8323], ["Ca", 0.9285, 0.5283, 0.3166], ["Hf", 0.4926, 0.0472, 0.5973], ["Ca", 0.0796, 0.1484, 0.3004], ["Ca", 0.1997, 0.6439, 0.7021], ["O", 0.145, 0.7902, 0.5562], ["O", 0.2459, 0.996, 0.7961], ["Ca", 0.5558, 0.8857, 0.6796], ["O", 0.8545, 0.4133, 0.3978], ["O", 0.6485, 0.0538, 0.6231], ["O", 0.5826, 0.7506, 0.6278], ["O", 0.8454, 0.6404, 0.6064], ["Hf", 0.716, 0.6228, 0.3292], ["O", 0.5898, 0.3155, 0.4173], ["Ca", 0.7345, 0.2416, 0.6843], ["Ca", 0.2286, 0.8843, 0.8716], ["Hf", 0.5696, 0.4905, 0.8522], ["O", 0.9578, 0.8162, 0.7686], ["Ca", 0.2027, 0.3755, 0.5513], ["Ca", 0.681, 0.7336, 0.4522], ["Hf", 0.7632, 0.4755, 0.4526], ["Ca", 0.1681, 0.301, 0.4242], ["Ca", 0.1839, 0.9433, 0.6208], ["Hf", 0.6627, 0.2907, 0.3512], ["Hf", 0.3624, 0.6483, 0.4416], ["Hf", 0.2903, 0.8952, 0.501], ["Ca", 0.631, 0.8908, 0.5512], ["O", 0.0539, 0.9155, 0.8807], ["H", 0.1814, 0.0291, 0.2309], ["H", 0.8118, 0.756, 0.2318], ["H", 0.4889, 0.8031, 0.2332], ["H", 0.1233, 0.3703, 0.2253], ["H", 0.9707, 0.3904, 0.8887], ["H", 0.4898, 0.951, 0.8796], ["H", 0.0156, 0.9167, 0.9134], ["H", 0.12, 0.2802, 0.899]]}, "structure_after_r2scan": {"lattice_angstrom": [[12.271, 0.0, 0.0], [-6.135, 10.627, 0.0], [0.0, 0.0, 25.448]], "sites_fractional": [["Mo", 0.1408, 0.7444, 0.0696], ["Te", 0.7996, 0.4119, 0.9971], ["Te", 0.7994, 0.4119, 0.1423], ["Mo", 0.2956, 0.0746, 0.0689], ["Te", 0.9661, 0.7425, 0.0021], ["Te", 0.9684, 0.7451, 0.1373], ["Mo", 0.1389, 0.2479, 0.0692], ["Te", 0.8009, 0.9117, 0.9971], ["Te", 0.8019, 0.9116, 0.1413], ["Mo", 0.2898, 0.568, 0.0697], ["Te", 0.9648, 0.2456, 0.0012], ["Te", 0.9649, 0.2454, 0.1372], ["Mo", 0.4672, 0.9212, 0.0695], ["Te", 0.1321, 0.5771, 0.997], ["Te", 0.1326, 0.5777, 0.1425], ["Mo", 0.4657, 0.4182, 0.0684], ["Te", 0.1342, 0.0817, 0.9977], ["Te", 0.1343, 0.0821, 0.1394], ["Mo", 0.6424, 0.7447, 0.0695], ["Te", 0.2986, 0.4115, 0.9962], ["Te", 0.3007, 0.4112, 0.1417], ["Mo", 0.7924, 0.0709, 0.0696], ["Te", 0.4663, 0.7448, 0.0044], ["Te", 0.4653, 0.7439, 0.1356], ["Mo", 0.6403, 0.2456, 0.0695], ["Te", 0.2998, 0.9126, 0.9979], ["Te", 0.3001, 0.9131, 0.1415], ["Mo", 0.7927, 0.5706, 0.07], ["Te", 0.4681, 0.2462, 1.0], ["Te", 0.467, 0.2466, 0.1374], ["Mo", 0.9671, 0.9179, 0.0691], ["Te", 0.6346, 0.5777, 0.9971], ["Te", 0.6319, 0.5771, 0.1419], ["Mo", 0.9655, 0.4188, 0.0698], ["Te", 0.6337, 0.0791, 0.9971], ["Te", 0.6331, 0.0788, 0.142], ["O", 0.4443, 0.4886, 0.8914], ["Hf", 0.5251, 0.4995, 0.5349], ["Hf", 0.2433, 0.1213, 0.5055], ["Hf", 0.2378, 0.7216, 0.328], ["Hf", 0.8929, 0.2291, 0.3681], ["O", 0.0995, 0.6924, 0.2716], ["O", 0.8127, 0.2653, 0.3064], ["O", 0.0795, 0.3658, 0.3615], ["Ca", 0.5647, 0.4192, 0.7149], ["O", 0.9054, 0.0285, 0.7987], ["O", 0.8516, 0.0178, 0.5466], ["O", 0.0959, 0.6623, 0.8772], ["Ca", 0.0298, 0.6058, 0.6076], ["O", 0.5638, 0.8248, 0.2647], ["O", 0.4079, 0.6677, 0.7], ["Hf", 0.9426, 0.0214, 0.4819], ["Ca", 0.3482, 0.0533, 0.3854], ["Ca", 0.942, 0.7612, 0.53], ["Ca", 0.416, 0.7855, 0.7879], ["O", 0.0929, 0.4485, 0.7488], ["O", 0.285, 0.3787, 0.6608], ["Hf", 0.0033, 0.0689, 0.6009], ["O", 0.9066, 0.8593, 0.4477], ["O", 0.7594, 0.9437, 0.4473], ["O", 0.5562, 0.9771, 0.7505], ["O", 0.1333, 0.9827, 0.2556], ["Ca", 0.0332, 0.795, 0.4137], ["O", 0.7281, 0.8884, 0.7253], ["O", 0.8023, 0.3515, 0.5064], ["O", 0.7336, 0.6444, 0.8529], ["O", 0.118, 0.1853, 0.4969], ["O", 0.024, 0.1328, 0.6771], ["O", 0.5485, 0.4866, 0.6217], ["Ca", 0.9341, 0.6939, 0.8499], ["O", 0.8886, 0.8791, 0.6288], ["O", 0.1265, 0.3117, 0.2554], ["Ca", 0.6851, 0.7083, 0.7767], ["Hf", 0.4265, 0.558, 0.6447], ["O", 0.3977, 0.9986, 0.6543], ["Ca", 0.0066, 0.2465, 0.7922], ["Hf", 0.0365, 0.8097, 0.295], ["O", 0.6935, 0.5512, 0.4067], ["O", 0.3585, 0.0565, 0.5446], ["O", 0.1397, 0.2439, 0.8636], ["Ca", 0.8686, 0.5446, 0.7098], ["Ca", 0.7468, 0.4156, 0.5818], ["O", 0.3154, 0.6163, 0.2913], ["Ca", 0.7794, 0.344, 0.8107], ["O", 0.7072, 0.7542, 0.3598], ["Ca", 0.4218, 0.2426, 0.609], ["O", 0.5904, 0.2191, 0.5871], ["Ca", 0.8145, 0.1908, 0.5559], ["O", 0.1729, 0.5413, 0.6209], ["Ca", 0.4609, 0.6801, 0.8833], ["Ca", 0.4383, 0.0862, 0.7383], ["O", 0.2081, 0.7368, 0.7758], ["O", 0.3905, 0.7499, 0.3769], ["O", 0.3186, 0.2014, 0.4368], ["O", 0.7083, 0.4319, 0.3137], ["O", 0.5231, 0.7806, 0.4704], ["O", 0.8003, 0.1798, 0.7696], ["Hf", 0.2336, 0.4295, 0.317], ["O", 0.5443, 0.5637, 0.3119], ["O", 0.6907, 0.684, 0.5417], ["O", 0.6363, 0.049, 0.5098], ["O", 0.4417, 0.9863, 0.445], ["Ca", 0.1024, 0.0554, 0.8245], ["O", 0.7344, 0.6332, 0.7004], ["O", 0.2006, 0.9513, 0.4616], ["Ca", 0.9305, 0.9416, 0.7184], ["O", 0.8832, 0.3946, 0.6416], ["O", 0.6272, 0.8996, 0.361], ["Hf", 0.5961, 0.9615, 0.4361], ["O", 0.692, 0.3466, 0.7291], ["O", 0.8654, 0.0784, 0.3198], ["O", 0.1972, 0.1352, 0.6065], ["O", 0.9352, 0.5493, 0.7912], ["O", 0.9319, 0.6166, 0.4679], ["O", 0.6398, 0.4368, 0.5097], ["Hf", 0.5138, 0.7109, 0.3301], ["O", 0.5244, 0.1143, 0.3243], ["O", 0.9666, 0.1279, 0.4122], ["O", 0.1132, 0.6015, 0.3706], ["Ca", 0.3046, 0.4136, 0.817], ["O", 0.1495, 0.9953, 0.6996], ["O", 0.419, 0.8505, 0.8773], ["O", 0.0113, 0.2372, 0.5873], ["Hf", 0.1356, 0.8491, 0.7437], ["O", 0.3937, 0.5537, 0.5687], ["O", 0.9185, 0.6725, 0.3454], ["O", 0.2126, 0.4756, 0.4784], ["Ca", 0.5676, 0.194, 0.4919], ["Ca", 0.2847, 0.6535, 0.5554], ["O", 0.4149, 0.8605, 0.5577], ["O", 0.1896, 0.2295, 0.7657], ["Hf", 0.1034, 0.5614, 0.8177], ["O", 0.2551, 0.7089, 0.4712], ["Hf", 0.2178, 0.1959, 0.6939], ["O", 0.3584, 0.5237, 0.3792], ["Hf", 0.7444, 0.6984, 0.6269], ["Ca", 0.0546, 0.5203, 0.4492], ["O", 0.0964, 0.734, 0.6786], ["O", 0.63, 0.3496, 0.8587], ["Hf", 0.7246, 0.9884, 0.7841], ["O", 0.8433, 0.7156, 0.2619], ["Ca", 0.4712, 0.4039, 0.3979], ["Hf", 0.8325, 0.9387, 0.3719], ["O", 0.52, 0.4927, 0.7868], ["O", 0.2576, 0.2886, 0.3373], ["Ca", 0.0528, 0.3526, 0.6621], ["Ca", 0.6566, 0.0332, 0.2959], ["O", 0.6076, 0.8226, 0.8232], ["O", 0.9815, 0.9266, 0.3402], ["O", 0.0488, 0.9762, 0.5365], ["O", 0.7138, 0.1365, 0.3975], ["O", 0.1936, 0.8636, 0.3461], ["O", 0.3967, 0.229, 0.6968], ["O", 0.3739, 0.3124, 0.5358], ["O", 0.48, 0.5436, 0.4657], ["O", 0.9798, 0.379, 0.8521], ["O", 0.2876, 0.5891, 0.8306], ["Ca", 0.9356, 0.5035, 0.317], ["Hf", 0.5057, 0.0308, 0.5933], ["Ca", 0.0834, 0.1201, 0.2977], ["Ca", 0.209, 0.6277, 0.7017], ["O", 0.1475, 0.7799, 0.5543], ["O", 0.2677, 0.9814, 0.7915], ["Ca", 0.5688, 0.8681, 0.6786], ["O", 0.86, 0.3916, 0.3972], ["O", 0.6585, 0.0376, 0.6231], ["O", 0.5947, 0.7322, 0.6281], ["O", 0.8538, 0.6252, 0.6012], ["Hf", 0.7239, 0.6019, 0.3295], ["O", 0.5977, 0.2994, 0.4154], ["Ca", 0.7381, 0.2161, 0.6898], ["Ca", 0.2421, 0.8604, 0.8653], ["Hf", 0.585, 0.4795, 0.857], ["O", 0.982, 0.8224, 0.776], ["Ca", 0.2084, 0.3561, 0.5553], ["Ca", 0.6855, 0.7153, 0.4514], ["Hf", 0.7698, 0.4573, 0.4513], ["Ca", 0.181, 0.2948, 0.4236], ["Ca", 0.1934, 0.9311, 0.6203], ["Hf", 0.6677, 0.2683, 0.35], ["Hf", 0.3643, 0.6278, 0.4424], ["Hf", 0.2939, 0.8787, 0.5003], ["Ca", 0.6384, 0.8652, 0.5504], ["O", 0.0821, 0.9034, 0.8831], ["H", 0.2066, 0.0023, 0.2349], ["H", 0.8123, 0.736, 0.231], ["H", 0.5358, 0.7916, 0.2298], ["H", 0.0637, 0.3197, 0.2358], ["H", 0.9868, 0.3725, 0.8895], ["H", 0.4988, 0.9264, 0.8819], ["H", 0.0624, 0.9131, 0.9187], ["H", 0.1245, 0.2552, 0.8997]]}, "definitions": "The barrier for holes is the channel's valence edge less the insulator's, and that for electrons is the insulator's conduction edge less the channel's. By our own rule, the glass's valence edge passes over one filled level for every 20 anions, which in oxides usually puts it 0.2 to 0.7 eV under the highest, and with nitrogen can put it further. Its conduction edge passes over up to as many empty levels that are spread over fewer than ten atoms.", "run_times": ["r²SCAN and HSE06 on the channel in our DFT code, 2 runs (3 to 12 atoms): 17 to 235 s each on 16 vCPUs (AMD EPYC, Intel Xeon).", "melt, quench and vibrations of the glass with PET-MAD, 6 runs (108 atoms): 1,564 to 2,542 s each on 4 vCPUs (AMD EPYC).", "r²SCAN relaxation of the glass in our DFT code, 6 runs (108 atoms): 190 to 633 s each on 16 vCPUs (AMD EPYC, Intel Xeon).", "levels of the glass in our DFT code, once with HSE06 and twice with dielectric-dependent PBE0, 6 runs (108 atoms): 453 to 905 s each on 16 vCPUs (AMD EPYC, Intel Xeon).", "melt and quench of the film with PET-MAD, 16 runs (156 atoms): 2,237 to 2,769 s each on 4 vCPUs (AMD EPYC).", "relaxation of the sheet on the film with PET-MAD and D3, 16 runs (192 atoms): 594 to 1,136 s each on 4 vCPUs (AMD EPYC).", "r²SCAN+rVV10 relaxation of the stack in our DFT code, 16 runs (192 atoms): 153 to 518 s each on 16 vCPUs (AMD EPYC, Intel Xeon)."]}